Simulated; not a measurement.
{"formula": "SmFeB4", "space_group": "Pbam", "property": "optical response and colour of a metal", "method": {"name": "r²SCAN", "program": "our DFT code", "known_error": "In our tests on 21 metals, its reflectance near 633 nm missed the measured one by 4 percentage points in the median, but by 19 to 28 in copper, TiN and AuAl₂, and in an earlier test by 38 in VN."}, "notes": ["The spectrum is that of independent particles, without local fields or spin–orbit coupling. The free electrons' damping isn't calculated, but taken as 0.1 eV. The transitions between bands are smeared by 0.1 eV, and their lifetimes, which would smooth peaks and dips, are left out.", "A reflectance is a flat surface's at normal incidence, and the colour is that of its mirror reflection in daylight. They and ε are means over polarisations. The film is free-standing and has that mean ε, and the sunlight is AM1.5G. The sphere is far smaller than the wavelength, and a value for a range is a mean over photon energy.", "These are the figures of the magnetic order that is given, and can change much with that order. The plasma energy and colour can be far off if the moments are false. The 4f electrons of Sm are held in the core, so every transition from or to them is missing.", "The lowest plasmon is taken as the first energy at which ε₁ rises through zero with an ε₂ under 2, or under 5 if that zero is sharp. The strongest peak of energy loss can lie far higher. Over 8 eV ε₁ often grazes zero, so the plasmon can be many eV wide, and another zero could have counted. Its energy hasn't been tested against measurement.", "The remaining notes are on the crystal's structure and ground state.", "A real form can lie above another if it is made at high pressure or temperature. DFT can also misrank two forms, as r²SCAN puts rutile above anatase, and hcp Co above bcc.", "Sm is calculated as trivalent, with its 4f electrons held in the core, so their moment and levels are left out. Its PAW file is pslibrary's, regenerated with an added f projector that was set by agreement with VASP.", "r²SCAN puts the magnetic metals Cr, Fe and Co too low in energy beside many of their compounds, so one that has been made can seem unstable, most of all where that element is among its competing phases.", "r²SCAN can give a metal moments that are too large, or that the real one lacks, and can choose the wrong order."], "caution": "The crystal's structure or ground state is in some doubt; see the notes after the results.", "values": {"unscreened_plasma_energy_of_free_electrons_eV": 2.24, "least_unscreened_plasma_energy_over_polarisations_eV": 1.95, "polarisation_of_plasmon_and_onset": "along c", "lowest_plasmon_eV": 18.61, "interband_onset_eV": null, "reflectance_percent": {"450 nm": 40, "550 nm": 43, "633 nm": 46, "650 nm": 46}, "permittivity_at_633_nm": {"ε1": 4.8, "ε2": 16}, "interband_ε2": {"0.5 eV": 22, "0.75 eV": 38, "1 eV": 28, "1.25 eV": 24, "1.5 eV": 20, "2 eV": 16, "3 eV": 11, "5 eV": 9.1}, "colour_CIELAB": {"L*": 72, "a*": 2, "b*": 5, "C*": 5}, "sunlight_absorbed_by_an_opaque_piece_percent": 52, "daylight_through_a_10_nm_film_percent": 31, "width_of_hyperbolic_range_eV": 0.0, "absorption_of_a_small_sphere_in_water_um2_per_um3": {"400 to 700 nm": 15, "700 to 1350 nm": 5.6}, "mean_interband_ε2_from_800_to_2500_nm": 27}, "structure": {"cell": {"a": 5.962, "b": 11.552, "c": 3.487}, "sites": [["Sm", "4g", 0.126, 0.1505, 0], ["Fe", "4g", 0.1267, 0.4172, 0], ["B", "4h", 0.0223, 0.6887, 0.5], ["B", "4h", 0.1115, 0.5459, 0.5], ["B", "4h", 0.1411, 0.9668, 0.5], ["B", "4h", 0.2223, 0.8178, 0.5]], "relaxed_in": "r²SCAN", "starting_structure": "a measured one from the Crystallography Open Database"}, "ground_state": {"method": "r²SCAN", "program": "our DFT code", "energy_above_hull_meV_per_atom": 34, "magnetic_order_without_4f_moments": "ferromagnetic", "kind_of_order_is_decided_in_this_method": false}, "notes_on_the_results": {"notes": ["The free electrons' plasma energy is 2.24 eV (1.9 along a, 2.0 along b and 2.7 along c). The plasmon is given for light polarised along c, where the crystal conducts best. That polarisation's ε₁ first rises through zero at 0.44 eV, but with an ε₂ of 29 that is too damped to count as a plasmon. The lowest zero that is sharp, or has little loss, is the plasmon at 18.61 eV.", "Up to 8 eV, the mean ε₂ of the transitions between bands has a local peak of 38 at 0.8 eV. For light polarised along c, the ε₂ of the transitions between bands is already over 1 at 0.3 eV, the lowest energy that is looked at, so no onset is given. A clear window, in which it stays under 1 just above the plasmon, is looked for only where the plasmon lies under 5 eV.", "At 633 nm, depending on the polarisation, it reflects 44% along a, 47% along b and 47% along c, a contrast of 3 points.", "The absorption of a small sphere of it in water has no strong, clear peak between 0.5 and 5 eV, but rises to 42 μm² per μm³ by 5 eV. The sphere's plasmon needs ε₁ near −3.5 and a small ε₂.", "From 4.61 eV to 6.13 eV, ε₁ is negative for one polarisation and positive for another, and that is the widest of several such stretches. But to count as hyperbolic it has to be larger in size than ε₂ in both, and no such range is 0.05 eV wide. Within that stretch it comes nearest at 5.48 eV, where ε is 3.2 + 8.2i along a, 2.8 + 8.0i along b and −1.1 + 8.3i along c.", "The remaining notes are on the crystal's structure and ground state.", "Another structure of this formula, one built by analogy with a form of SmNiB₄, in space group I4/mmm, lies 6 meV per atom below the crystal.", "The magnetic order is undecided, since the lowest states are too close to rank with confidence."]}, "run_times": {"this_property": ["Our DFT code, r²SCAN single point with independent-particle optics (24 atoms, 360 k-points, 122 empty bands, spin-polarised): 24 min on 16 vCPUs (AMD EPYC)."]}}